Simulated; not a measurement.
{"formula": "Mg2Si", "space_group": "Fm-3m", "property": "the electronic and static permittivities, Born charges and optical vibrations at Γ", "method": {"name": "the dielectric response, starting from the crystal as relaxed in r²SCAN", "program": "our DFT code", "run_in": "r²SCAN", "as_run": ["Our DFT code calculated the response to a field and the vibrations at Γ by perturbation theory in r²SCAN, for the relaxed crystal. The k-mesh may be coarse for the vibrations. It wasn't refined further, since a small error in their forces would change the static permittivity by under 4%."], "by_quantity": ["birefringence: r²SCAN, of the electrons alone, at long wavelengths; in size", "refractive index: r²SCAN, of the electrons alone, at long wavelengths"], "in_general": "Perturbation theory gives the electronic permittivity and, except in most magnets, the Born charges. Where it can't take the ground state's functional, another stands in. Harmonic vibrations give the ions' part. Against measurements, r²SCAN's electronic permittivity was typically 5% off (HSE06's 2%), at worst 31% high or 66% low, and the top frequency 3%. Across 120 crystals, r²SCAN's static permittivity was typically 4% off below 20, and 21% above. Our DFT code gives the electrons' response and force constants. A repeat uses VASP. Our own scripts take slopes where runs give only forces or Berry phases, impose symmetry and sum rules, find the modes, and apply Gonze and Lee's formulas."}, "notes": ["Our DFT code calculated the response to a field and the vibrations at Γ by perturbation theory in r²SCAN, for the relaxed crystal. The k-mesh may be coarse for the vibrations. It wasn't refined further, since a small error in their forces would change the static permittivity by under 4%."], "structure": {"cell": {"a": 6.338}, "sites": [["Mg", "8c", 0.25, 0.25, 0.25], ["Si", "4a", 0, 0, 0]], "relaxed_in": "r²SCAN", "starting_structure": "a measured one from the Crystallography Open Database"}, "values": {"electronic_permittivity": 12.77, "static_permittivity": 19.7, "refractive_index": 3.573, "birefringence": 0, "lowest_optical_vibration_at_Γ_in_cm⁻¹": 265, "highest_vibration_at_Γ_without_the_longitudinal_shift_in_cm⁻¹": 284, "highest_vibration_at_Γ_with_the_longitudinal_shift_in_cm⁻¹": 353}, "notes_on_the_results": {"notes": ["Electronic permittivity ε∞, with the ions held: 12.77. Well below the gap and above the vibrations, the mean gives a refractive index of 3.573.", "Born charges in e, as means over directions: Mg +1.80, Si −3.60.", "Static permittivity, with the ions free and the cell held: 19.7. The ions' part comes from the vibration at 284 cm⁻¹, whose kinetic energy is 63% Si and 37% Mg.", "Optical vibrations at Γ, without the longitudinal shift, in cm⁻¹: 265 (×3), 284* (×3). Those marked * are infrared-active. The lowest one's kinetic energy is 100% Mg, and the highest one's 63% Si and 37% Mg. With the field that a long polar wave brings, the highest frequency in any direction is 353 cm⁻¹."]}, "run_times": {"this_calculation": ["Our DFT code, r²SCAN DFPT Γ-point phonons, permittivity and Born charges with their ground state (3 atoms, 6×6×6 k-mesh, 8×8×8 k-mesh for the field's response in a reduced basis): 26 s on 4 vCPUs (Intel Xeon)."]}}